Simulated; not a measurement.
{"formula": "TiCoRhZn", "space_group": "F-43m", "property": "Bader charges", "method": {"name": "r²SCAN, with Bader's analysis of the density", "program": "our DFT code", "known_error": "In our tests on over 100 crystals, our DFT code's and VASP's mean charges of an element differed by 0.01 e in the median, and by about 0.3 e at most, in perchlorates, where our DFT code's match a calculation with all the electrons."}, "notes": ["A Bader charge is not an oxidation state: in a salt it's usually smaller, and in an alloy it also counts how the atoms share the space.", "Our own script averages the atoms' charges, and gives any maximum of the density on a bond between two like atoms of a non-metal or metalloid to those atoms.", "Electrons between the atoms, as in an electride, count as an atom's unless the density has a maximum there.", "The remaining notes are on the crystal's structure and ground state.", "r²SCAN puts the magnetic metals Cr, Fe and Co too low in energy beside many of their compounds, so one that has been made can seem unstable, most of all where that element is among its competing phases.", "r²SCAN can give a metal moments that are too large, or that the real one lacks, and can choose the wrong order."], "values": {"mean_charges_e": {"Ti": 1.46, "Co": -0.44, "Rh": -1.16, "Zn": 0.14}, "mean_basin_volumes_Å3": {"Ti": 9.1, "Co": 13.4, "Rh": 18.0, "Zn": 11.5}}, "structure": {"cell": {"a": 5.923}, "sites": [["Ti", "4a", 0, 0, 0], ["Co", "4c", 0.25, 0.25, 0.25], ["Rh", "4d", 0.75, 0.75, 0.75], ["Zn", "4b", 0.5, 0.5, 0.5]], "relaxed_in": "r²SCAN", "starting_structure": "a calculated one from the Open Quantum Materials Database"}, "ground_state": {"method": "r²SCAN", "program": "our DFT code", "energy_above_hull_meV_per_atom": 34, "magnetic_order": "antiferromagnetic"}, "run_times": {"this_property": ["Our DFT code, r²SCAN single point with Bader charges (16 atoms, 1,024 k-points, spin-polarised): 4.4 min on 16 vCPUs (AMD EPYC)."]}}